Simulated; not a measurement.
{"formula": "Ca5MgZn2", "space_group": "I4/mcm", "property": "Bader charges", "method": {"name": "r²SCAN, with Bader's analysis of the density", "program": "our DFT code", "known_error": "In our tests on over 100 crystals, our DFT code's and VASP's mean charges of an element differed by 0.01 e in the median, and by about 0.3 e at most, in perchlorates, where our DFT code's match a calculation with all the electrons."}, "notes": ["A Bader charge is not an oxidation state: in a salt it's usually smaller, and in an alloy it also counts how the atoms share the space.", "Our own script averages the atoms' charges, and gives any maximum of the density on a bond between two like atoms of a non-metal or metalloid to those atoms.", "Electrons between the atoms, as in an electride, count as an atom's unless the density has a maximum there."], "values": {"mean_charges_e": {"Ca": 1.21, "Mg": -2.42, "Zn": -1.83}, "mean_basin_volumes_Å3": {"Ca": 19.2, "Mg": 68.8, "Zn": 43.7}}, "structure": {"cell": {"a": 8.185, "c": 15.062}, "sites": [["Ca", "4c", 0, 0, 0], ["Ca", "16l", 0.1667, 0.6667, 0.1401], ["Mg", "4a", 0, 0, 0.25], ["Zn", "8h", 0.3833, 0.8833, 0]], "relaxed_in": "r²SCAN", "starting_structure": "a calculated one from the Alexandria database"}, "ground_state": {"method": "r²SCAN", "program": "our DFT code", "energy_above_hull_meV_per_atom": 5, "magnetic_order": "none"}, "run_times": {"this_property": ["Our DFT code, r²SCAN single point with Bader charges (16 atoms, 200 k-points): 12 s on 16 vCPUs (AMD EPYC)."]}}